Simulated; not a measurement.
{"material": "Ia-3 AgSbF₆(110) on Pm-3m CsPbF₃(110)", "family": "junctions of semiconductors and insulators", "design": {"substrate": "CsPbF3", "film": "AgSbF6", "fit": 1}, "method": "One abrupt interface between two stoichiometric slabs in vacuum, at 0 K, with the film strained to the substrate. Indices are on the axes of each space group's standard setting. Each crystal was relaxed beforehand in r²SCAN+rVV10 in VASP. The learned potential PET-MAD ranked its faces and endings, and with D3 chose the arrangement, and but for magnetic metals and some other magnets set the film's thinning and inner displacements and each slab's far face, which DFT holds as they are. r²SCAN+rVV10 in our DFT code (PAW, 480 eV, dipole correction) relaxed up to 6 Å on each side of the interface, and the same atoms of each slab alone, for up to three pairs of endings. The values are those of the pair with the highest work of separation less the cost of its two cuts, which is the potential's less what the bare slabs gain in DFT. Band edges are those of the unstrained bulk crystals in HSE06, plus any spin–orbit shift, lined up by the atoms' potentials in each slab's middle, and followed to the interface along any field there. The spin–orbit shifts of CsPbF₃ are HSE06's own, on that build. They're how far the whole zone's edges move, against the mean potential, when the coupling is turned on. The spin–orbit shifts of AgSbF₆ are from r²SCAN in VASP.", "check_against_measurements": {"summary": "The valence offsets were compared with published measurements on 103 pairs, whatever face was measured, and the conduction offsets on 40, many of them derived from measured gaps. They were 0.91 and 0.93 eV off (root mean square). Half of the valence offsets were within 0.38 eV, but 19 missed by over 1 eV, and the worst by 3.9 eV. Sorted afterwards, those with a face that is said to be made neutral by a partly filled plane, or with a warning of a field, did no better than predicting no change, and those with a gap of over 6 eV were about 1.2 eV off. The work and the dipole are unchecked. About a fifth of the library was added after this comparison: most of its magnets, ordered alloys and semimetals, every crystal of over 24 atoms, and those with Pr, Nd or a noble gas.", "properties": {"valence offset": {"bar": "missed, with a mean error in a change of 0.92 eV, against a bar of 0.35 and 1.76 for predicting no change", "least_change_taken_as_resolved": "0.95 eV"}, "conduction offset": {"bar": "missed, with a mean error in a change of 0.70 eV, against a bar of 0.35 and 1.42 for predicting no change", "least_change_taken_as_resolved": "0.95 eV"}}}, "warnings": ["Only those faces of AgSbF₆ that have small cells were tried, so it may have one of lower energy.", "Nothing tests how far the two crystals would react in time, or whether this interface could be grown. Other faces, endings or oxygen contents can give very different values."], "caution": "Some of these results are doubtful; see the notes after them.", "substrate": {"formula": "CsPbF3", "space_group": "Pm-3m", "lattice_lengths_A": [4.801, 4.801, 4.801], "face": "(110)", "cells_in_the_ending": 1, "outer_planes_before_relaxing": "F, CsPbF at 1.7 Å (the cut goes through a plane of F₂, and leaves it partly filled, with F)", "on_the_relaxed_bare_face": "each element's outermost atom lies at a depth of 0.0 Å for F, 0.7 Å for Pb and 1.0 Å for Cs", "hse06_gap_eV": 2.59, "r2scan_rvv10_gap_without_spin_orbit_coupling_eV": 3.04, "spin_orbit_coupling_included": true, "bare_ionisation_energy_eV": 4.84, "bare_electron_affinity_eV": 2.25}, "film": {"formula": "AgSbF6", "space_group": "Ia-3", "lattice_lengths_A": [9.587, 9.587, 9.587], "face": "(110)", "cells_in_the_ending": 1, "outer_planes_before_relaxing": "F, F₂ at 0.5 Å, F₂ at 1.3 Å, Ag₂Sb₂F at 1.7 Å (the cut goes through a plane of F₃, and leaves it partly filled, with F)", "on_the_relaxed_bare_face": "each element's outermost atom lies at a depth of 0.0 Å for F, 1.8 Å for Sb and 2.0 Å for Ag", "note": "The lattice lengths are the unstrained crystal's, and the bare levels the strained film's.", "hse06_gap_eV": 3.34, "r2scan_rvv10_gap_without_spin_orbit_coupling_eV": 2.0, "spin_orbit_coupling_included": true, "bare_ionisation_energy_eV": 9.07, "bare_electron_affinity_eV": 5.73}, "fit": "1 cell of AgSbF₆(110) on 2 of CsPbF₃(110), with [1-11] along [1-11], in 65.2 Å² and 156 atoms; the film is strained by +0.2% and +0.2% in the plane and +0.1% along its normal", "values": {"valence_offset_eV": -2.81, "conduction_offset_eV": -2.06, "work_of_separation_J_per_m2": 0.56, "shortest_distance_across_A": 2.22, "interface_dipole_eV": 1.42, "alignment": "staggered (type II), with the lower conduction edge in AgSbF₆ and the higher valence edge in CsPbF₃"}, "standard_errors": {"valence_offset_eV": 0.2, "conduction_offset_eV": 0.2, "interface_dipole_eV": 0.2}, "definitions": {"valence_offset_eV": "The film's valence edge less the substrate's.", "conduction_offset_eV": "The film's conduction edge less the substrate's.", "work_of_separation_J_per_m2": "The energy to part the interface into two relaxed slabs, with the film still strained.", "shortest_distance_across_A": "The shortest distance between an atom of the substrate and one of the film.", "interface_dipole_eV": "How far joining raises the film's levels against the substrate's, from where a common vacuum level puts them.", "standard_errors": "Rough allowances for tied endings, a field in a slab, charge in r²SCAN's bands or a semimetal's gap on the k-mesh. They aren't statistical, and leave out the method's own error."}, "search": ["the learned potential PET-MAD, with D3's dispersion, relaxed 32 placings, and has a work of separation of 0.65 J/m² for this one", "CsPbF₃ ends, before relaxing and in one cell of its face, in F, CsPbF at 1.7 Å (the cut goes through a plane of F₂, and leaves it partly filled, with F)", "AgSbF₆ ends, before relaxing and in one cell of its face, in F, F₂ at 0.5 Å, F₂ at 1.3 Å, Ag₂Sb₂F at 1.7 Å (the cut goes through a plane of F₃, and leaves it partly filled, with F)"], "other_endings": [], "bonding": "shortest distance across 2.22 Å (Ag–F, the film's atom first); contacts within 1.17 times their covalent radii and 0.7 Å of both atoms' shortest: Ag–F 3.1 per nm² at 2.22–2.27 Å, F–Cs 6.1 per nm² at 3.02–3.39 Å", "structure": {"cell_A": [[4.801, 6.79, 0.0], [-4.801, 6.79, 0.0], [0.0, 0.0, 53.76]], "symbols": "F Cs Pb F F F Cs Pb F F F Cs Pb F F F Cs Pb F F F Cs Pb F F F Cs Pb F F F Cs Pb F F F Cs Pb F F F Cs Pb F F F Cs Pb F F F Cs Pb F F F Cs Pb F F F F F F F F Ag Ag Sb Sb F F F F F F F F F F F F Ag Ag Sb Sb F F F F F F F F F F F F Ag Ag Sb Sb F F F F F F F F F F F F Ag Ag Sb Sb F F F F F F F F F F F F Ag Ag Sb Sb F F F F F F F F F F F F Ag Ag Sb Sb F F F F F F", "substrate_atoms": 60, "positions_from_the_learned_potential_A": [[-2.4, 9.16, 6.85], [-0.0, 3.56, 7.86], [-2.41, 7.04, 7.57], [0.0, 0.37, 7.96], [2.39, 5.19, 9.28], [-2.4, 8.14, 9.49], [0.0, 0.02, 11.01], [2.41, 3.43, 10.96], [0.02, 3.49, 11.17], [-2.4, 8.49, 12.65], [2.4, 5.09, 12.65], [0.0, 3.4, 14.35], [-2.4, 6.79, 14.35], [0.0, 0.0, 14.35], [2.4, 5.09, 16.04], [-2.4, 8.49, 16.04], [0.0, 0.0, 17.74], [2.4, 3.4, 17.74], [0.0, 3.4, 17.74], [-2.4, 8.49, 19.44], [2.4, 5.09, 19.44], [0.01, 3.41, 21.12], [-2.43, 6.81, 21.15], [4.75, 6.85, 20.82], [2.68, 4.95, 22.7], [-2.47, 8.62, 22.72], [-0.02, 13.43, 24.41], [2.42, 3.54, 24.5], [0.15, 3.95, 23.98], [2.31, 5.56, 25.67], [2.4, 9.16, 6.85], [-0.0, 10.35, 7.86], [2.4, 7.04, 7.57], [0.0, 7.16, 7.96], [-2.42, 5.19, 9.28], [2.4, 8.14, 9.49], [0.0, 6.81, 11.01], [-2.39, 3.43, 10.96], [0.02, 10.28, 11.17], [2.4, 8.49, 12.65], [-2.4, 5.09, 12.65], [-0.0, 10.19, 14.35], [2.4, 6.79, 14.35], [0.0, 6.79, 14.35], [-2.4, 5.09, 16.04], [2.4, 8.49, 16.04], [0.0, 6.79, 17.74], [-2.4, 3.4, 17.74], [-0.0, 10.19, 17.74], [2.4, 8.49, 19.44], [-2.4, 5.09, 19.44], [0.06, 10.19, 21.17], [2.39, 6.82, 21.15], [-0.06, 6.9, 20.91], [-2.4, 4.92, 22.78], [2.57, 8.6, 22.77], [-0.07, 6.88, 24.39], [-2.27, 3.52, 24.6], [0.2, 10.36, 24.17], [-2.38, 5.58, 25.68], [0.12, 12.17, 46.91], [0.79, 5.93, 46.54], [-1.7, 4.86, 46.13], [3.36, 7.04, 45.44], [-1.75, 11.07, 45.3], [0.35, 3.57, 45.23], [-2.68, 8.88, 44.57], [2.6, 9.3, 44.88], [-0.23, 5.41, 45.07], [-0.32, 12.31, 45.1], [-0.89, 7.18, 44.84], [-3.65, 6.71, 44.8], [0.81, 10.83, 44.66], [1.18, 5.79, 43.86], [-1.27, 4.81, 43.56], [-0.5, 1.8, 43.3], [-0.73, 12.46, 43.24], [-1.0, 9.44, 42.96], [1.53, 8.52, 42.73], [1.17, 3.5, 42.14], [-3.27, 7.66, 41.9], [-0.47, 7.07, 41.78], [2.28, 5.68, 41.65], [-2.24, 5.47, 41.43], [0.1, 8.87, 41.52], [0.09, 2.05, 41.51], [0.71, 10.66, 41.29], [-1.35, 3.25, 41.16], [3.8, 7.41, 40.92], [-1.34, 9.21, 40.33], [1.18, 8.25, 40.08], [0.68, 5.2, 39.92], [0.69, 2.29, 39.73], [-3.61, 6.06, 39.57], [3.46, 5.1, 39.34], [-0.99, 6.9, 38.74], [-1.36, 4.27, 38.49], [0.68, 10.44, 38.37], [2.49, 8.85, 38.12], [-2.31, 8.85, 38.13], [0.09, 12.24, 38.14], [0.09, 5.45, 38.13], [4.3, 7.24, 37.89], [1.54, 6.63, 37.78], [1.18, 4.01, 37.52], [-3.26, 5.8, 36.95], [-1.01, 11.64, 36.7], [-0.51, 8.61, 36.52], [-0.49, 5.71, 36.34], [-1.0, 2.65, 36.17], [-3.26, 8.49, 35.92], [1.2, 10.27, 35.35], [1.53, 7.64, 35.11], [4.31, 7.06, 34.98], [-2.31, 5.45, 34.75], [2.5, 5.45, 34.74], [0.1, 2.06, 34.74], [0.1, 8.84, 34.74], [0.69, 3.85, 34.5], [-1.34, 10.05, 34.37], [-1.01, 7.41, 34.14], [-1.34, 2.42, 33.55], [-3.62, 8.25, 33.3], [0.68, 11.99, 33.14], [0.69, 9.08, 32.95], [1.19, 6.06, 32.79], [-1.34, 5.1, 32.56], [3.8, 6.93, 31.94], [-1.35, 11.08, 31.67], [0.71, 3.63, 31.6], [-2.13, 8.84, 31.56], [2.56, 8.97, 31.38], [0.11, 5.42, 31.36], [0.1, 12.28, 31.34], [-0.48, 7.2, 31.03], [-3.26, 6.67, 31.0], [1.17, 10.84, 30.71], [1.55, 5.77, 30.16], [-0.97, 4.8, 29.91], [-0.45, 1.85, 29.75], [-0.5, 12.53, 29.55], [-0.97, 9.32, 29.35], [1.65, 8.57, 29.14], [1.27, 3.54, 28.45], [-3.15, 7.68, 28.37], [-0.21, 6.96, 28.07], [2.31, 5.7, 27.93], [-2.32, 5.46, 28.03], [0.2, 8.83, 27.95], [0.2, 2.05, 27.99], [0.63, 10.66, 27.63], [-1.22, 3.23, 27.51], [3.98, 7.37, 27.34], [-1.21, 8.96, 26.67], [1.37, 8.37, 26.51], [0.8, 2.19, 26.17]], "relaxed_positions_A": [[-2.4, 9.16, 6.85], [-0.0, 3.56, 7.86], [-2.41, 7.04, 7.57], [0.0, 0.37, 7.96], [2.39, 5.19, 9.28], [-2.4, 8.14, 9.49], [0.0, 0.02, 11.01], [2.41, 3.43, 10.96], [0.02, 3.49, 11.17], [-2.4, 8.49, 12.65], [2.4, 5.09, 12.65], [0.0, 3.4, 14.35], [-2.4, 6.79, 14.35], [0.0, 0.0, 14.35], [2.4, 5.09, 16.04], [-2.4, 8.49, 16.04], [0.0, 0.0, 17.74], [2.4, 3.4, 17.74], [0.0, 3.4, 17.74], [-2.4, 8.49, 19.44], [2.4, 5.09, 19.44], [-0.01, 3.4, 21.04], [-2.44, 6.82, 21.1], [4.72, 6.89, 20.82], [2.73, 4.94, 22.7], [-2.45, 8.64, 22.72], [0.01, 13.45, 24.3], [2.43, 3.54, 24.45], [0.16, 3.92, 23.93], [2.31, 5.6, 25.64], [2.4, 9.16, 6.85], [-0.0, 10.35, 7.86], [2.4, 7.04, 7.57], [0.0, 7.16, 7.96], [-2.42, 5.19, 9.28], [2.4, 8.14, 9.49], [0.0, 6.81, 11.01], [-2.39, 3.43, 10.96], [0.02, 10.28, 11.17], [2.4, 8.49, 12.65], [-2.4, 5.09, 12.65], [0.0, 10.19, 14.35], [2.4, 6.79, 14.35], [0.0, 6.79, 14.35], [-2.4, 5.09, 16.04], [2.4, 8.49, 16.04], [0.0, 6.79, 17.74], [-2.4, 3.4, 17.74], [0.0, 10.19, 17.74], [2.4, 8.49, 19.44], [-2.4, 5.09, 19.44], [0.05, 10.18, 21.1], [2.39, 6.82, 21.11], [-0.09, 6.92, 20.89], [-2.38, 4.89, 22.77], [2.57, 8.62, 22.78], [-0.05, 6.89, 24.25], [-2.27, 3.51, 24.53], [0.21, 10.34, 24.15], [-2.37, 5.63, 25.63], [0.12, 12.17, 46.89], [0.79, 5.93, 46.53], [-1.7, 4.86, 46.12], [3.36, 7.03, 45.42], [-1.75, 11.07, 45.29], [0.36, 3.57, 45.21], [-2.67, 8.88, 44.56], [2.6, 9.3, 44.86], [-0.23, 5.4, 45.05], [-0.32, 12.31, 45.09], [-0.89, 7.18, 44.82], [-3.65, 6.7, 44.78], [0.81, 10.83, 44.64], [1.18, 5.79, 43.84], [-1.27, 4.81, 43.54], [-0.5, 1.8, 43.28], [-0.73, 12.46, 43.22], [-1.0, 9.44, 42.94], [1.53, 8.52, 42.71], [1.17, 3.49, 42.12], [-3.26, 7.66, 41.88], [-0.47, 7.07, 41.76], [2.28, 5.67, 41.63], [-2.24, 5.47, 41.41], [0.1, 8.87, 41.51], [0.09, 2.05, 41.49], [0.71, 10.65, 41.28], [-1.34, 3.24, 41.14], [3.8, 7.41, 40.9], [-1.34, 9.21, 40.31], [1.18, 8.24, 40.06], [0.68, 5.19, 39.9], [0.69, 2.29, 39.71], [-3.61, 6.06, 39.55], [3.46, 5.1, 39.32], [-0.98, 6.89, 38.72], [-1.35, 4.27, 38.47], [0.68, 10.44, 38.35], [2.49, 8.85, 38.11], [-2.31, 8.84, 38.11], [0.1, 12.24, 38.12], [0.1, 5.45, 38.11], [4.31, 7.24, 37.87], [1.55, 6.63, 37.76], [1.18, 4.01, 37.5], [-3.26, 5.79, 36.94], [-1.0, 11.64, 36.69], [-0.51, 8.61, 36.51], [-0.49, 5.71, 36.32], [-1.0, 2.65, 36.15], [-3.26, 8.49, 35.9], [1.2, 10.27, 35.33], [1.53, 7.64, 35.09], [4.31, 7.05, 34.97], [-2.31, 5.45, 34.73], [2.5, 5.45, 34.73], [0.1, 2.06, 34.72], [0.1, 8.84, 34.72], [0.69, 3.85, 34.48], [-1.33, 10.04, 34.35], [-1.0, 7.41, 34.12], [-1.34, 2.42, 33.53], [-3.62, 8.24, 33.28], [0.68, 11.99, 33.12], [0.69, 9.08, 32.93], [1.19, 6.06, 32.77], [-1.34, 5.1, 32.54], [3.79, 6.89, 31.95], [-1.35, 11.05, 31.7], [0.69, 3.66, 31.59], [-2.26, 8.84, 31.36], [2.55, 8.92, 31.34], [0.1, 5.44, 31.34], [0.08, 12.25, 31.33], [-0.48, 7.23, 31.07], [-3.28, 6.64, 31.0], [1.16, 10.82, 30.72], [1.54, 5.78, 30.15], [-0.99, 4.84, 29.91], [-0.41, 1.84, 29.77], [-0.54, 12.5, 29.56], [-0.93, 9.34, 29.34], [1.65, 8.55, 29.13], [1.27, 3.52, 28.51], [-3.13, 7.69, 28.41], [-0.21, 6.96, 28.13], [2.28, 5.69, 27.86], [-2.28, 5.47, 27.9], [0.21, 8.82, 27.93], [0.21, 2.04, 28.0], [0.66, 10.63, 27.62], [-1.22, 3.21, 27.57], [4.01, 7.35, 27.38], [-1.22, 8.94, 26.68], [1.36, 8.31, 26.5], [0.81, 2.2, 26.2]], "largest_force_eV_per_A": 0.058}, "notes_on_the_results": {"warnings": ["CsPbF₃'s bare levels, and so the dipole, are those of its partly filled plane, and may be far from a real surface's. So may the line-up, where the crystals hardly bond.", "AgSbF₆'s bare levels, and so the dipole, are those of its partly filled plane, and may be far from a real surface's. So may the line-up, where the crystals hardly bond.", "In r²SCAN's narrower gaps the two crystals' bands overlap, so charge that passes between them may make the offsets too small.", "Alone, the slab of CsPbF₃ has rearranged, moving an atom of F by 1.3 Å, much as in the joined cell. Its bare levels are that slab's, and the work is measured against it.", "AgSbF₆ relaxed to a volume 6% under that of the measured structure from which it started.", "The comparison with measurements had no search of the whole zone, and took every spin–orbit shift from r²SCAN, so it doesn't test how the edges of CsPbF₃ are found here."]}, "run_times": ["structure search with the learned potential PET-MAD and D3 (156 atoms): 480 s on 16 vCPUs (Intel Xeon).", "r²SCAN+rVV10 potentials and edges of a bulk crystal in our DFT code, 2 runs (5 to 32 atoms): 5 to 9 s each on 16 vCPUs (AMD EPYC).", "HSE06 band edges of a bulk crystal in our DFT code (5 atoms): 5 s on 16 vCPUs (AMD EPYC).", "HSE06 band edges of a bulk crystal in our DFT code (32 atoms): 10 s on 60 vCPUs (AMD EPYC).", "r²SCAN+rVV10 relaxation of a slab in our DFT code, 3 runs (60 to 156 atoms): 32 to 233 s each on 16 vCPUs (AMD EPYC, Intel Xeon).", "r²SCAN+rVV10 single point of a slab in our DFT code, 3 runs (60 to 156 atoms): 40 to 301 s each on 16 vCPUs (AMD EPYC, Intel Xeon).", "HSE06 band edges of CsPbF₃, at listed points and over the zone, in our DFT code (5 atoms): 9 s on 16 vCPUs (AMD EPYC).", "HSE06 band edges of CsPbF₃ over the zone, without and with spin–orbit coupling, each started from r²SCAN, in our DFT code (5 atoms): 24 s on 16 vCPUs (Intel Xeon).", "HSE06 band edges of AgSbF₆, at listed points and over the zone, in our DFT code (32 atoms): 19 s on 16 vCPUs (AMD EPYC)."]}